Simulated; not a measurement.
{"formula": "K2Na2SeS", "space_group": "P4mm", "property": "electric field gradients and quadrupole couplings", "method": {"name": "r²SCAN+rVV10", "program": "dft", "known_error": "In our tests on 74 crystals, 83 quadrupole couplings of various elements lay typically 10% from the measured ones, and within 25% four times in five, though small ones can be far off."}, "notes": ["The gradients are for atoms at rest. Vzz is the tensor's principal value of largest size. A coupling is the size of eQVzz/h, for the isotope's tabulated quadrupole moment Q (Stone, IAEA, INDC(NDS)-0833, 2021). A site's number counts its element's sites in the structure's order.", "The remaining notes are on the crystal's structure and ground state.", "The gap in r²SCAN+rVV10 is typically 20 to 30% too narrow, by our tests."], "values": {"sites": {"K1": {"Vzz_1e21_V_per_m2": 0.54, "asymmetry": 0.0, "isotope": "39K", "quadrupole_coupling_size_MHz": 0.787, "highest_NQR_line_MHz": 0.393}, "K2": {"Vzz_1e21_V_per_m2": 0.41, "asymmetry": 0.0, "isotope": "39K", "quadrupole_coupling_size_MHz": 0.603, "highest_NQR_line_MHz": 0.301}, "Na": {"Vzz_1e21_V_per_m2": 0.2, "asymmetry": 0.67, "Vzz_axis": "at right angles to c", "isotope": "23Na", "quadrupole_coupling_size_MHz": 0.511, "highest_NQR_line_MHz": 0.274}, "Se": {"Vzz_1e21_V_per_m2": 2.91, "asymmetry": 0.0}, "S": {"Vzz_1e21_V_per_m2": 0.093, "asymmetry": 0.0, "isotope": "33S", "quadrupole_coupling_size_MHz": 0.156, "highest_NQR_line_MHz": 0.078}}}, "structure": {"cell": {"a": 4.621, "c": 7.523}, "sites": [["K", "1a", 0, 0, 0], ["K", "1b", 0.5, 0.5, 0.2927], ["Na", "2c", 0.5, 0, 0.6589], ["Se", "1a", 0, 0, 0.4309], ["S", "1b", 0.5, 0.5, 0.8694]], "relaxed_in": "r²SCAN+rVV10", "starting_structure": "a calculated one from the Open Quantum Materials Database"}, "ground_state": {"method": "r²SCAN+rVV10", "program": "dft", "energy_above_hull_meV_per_atom": 14, "magnetic_order": "none"}, "run_times": {"this_property": ["r²SCAN+rVV10 single point with electric field gradients (6 atoms, 256 k-points): 14 s on 4 vCPUs (Intel Xeon)."]}}